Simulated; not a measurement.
{"defect": "Mo in place of Al", "place": "2.3 Å into the amorphous Al₂O₃ from interface 1, monolayer MoS₂ under amorphous Al₂O₃", "stack": "amorphous Al₂O₃ on monolayer MoS₂", "series": ["Mo on the Al site of amorphous Al₂O₃ in a stack of amorphous Al₂O₃ on monolayer MoS₂, by its depth at interface 1, monolayer MoS₂ under amorphous Al₂O₃"], "model": "The clean cell has 210 atoms and is 12.7 × 11.0 Å in the plane. It repeats 6 Å of monolayer MoS₂ and 13 Å of amorphous Al₂O₃, with no vacuum. The periodic stack alternates unstrained monolayer MoS₂ with amorphous Al₂O₃, whose outermost O atoms are 11 Å apart, across van der Waals gaps. The oxide's faces have 2.9 hydroxyl groups per nm². The oxide was melted and quenched alone, between flat walls, on the learned potential NEP89, and then annealed on the learned potential PET-MAD, while a restraint kept the film from polarising along the normal. This one was chosen from 8 that r²SCAN+rVV10 relaxed, by their energies, gaps, built-in fields and odd coordinations. r²SCAN+rVV10 aged it by keeping whichever of 168 local disturbances lowered it, and relaxed its atoms and its period. It is one model of many possible local structures. The disorder of so small a cell leaves a built-in field of about 0.4 V/nm in the film, in HSE06, which shifts its levels with depth.", "method": "Plane-wave PAW DFT in our DFT code, with waves that fade out about a cutoff of 510 eV and end at 561, the one k-point (¼, ¼, ¼) and 0.01 eV of Gaussian smearing. The meta-GGA r²SCAN and the screened hybrid HSE06 each relaxed all the atoms, at a fixed lattice. In this stack r²SCAN has rVV10 and HSE06 has D3(BJ), and the others have no dispersion. In the model that corrects for periodic images, the sheet has its bulk crystal's permittivities over one layer's spacing, and a further 0.6 Å of vacuum, with smoothed edges, parts it from the insulator on each side. That width was fitted to the far atoms' potentials in 58 charged states of such stacks with glasses, and in five with h-BN. The learned potential PET-MAD, which knows no charge, relaxed 40 starts near this site and proposed 9 forms. Rough neutral single points, and then the relaxed states' orbitals, suggested which charges could be stable with the Fermi level between about -0.6 and 3.7 eV on HSE06's scale below. No charge past ±4 was tried, nor past ±2 in a cell that differs from the clean one only by an O atom or an added H. r²SCAN relaxed the likeliest forms, and some that were built by rule, with the charge +3, +2, +1, 0 or −1. In each charge that it held, it also relaxed any new form among the lowest two that another learned potential found from those forms and 32 or more distortions. That search had two rounds, whose starts and forms are counted together, repeats included. The second had more and other distortions, and handed up to twice as many forms to r²SCAN. HSE06 relaxed the lowest of them and further starts, with the charge +3, +2, +1, 0 or −1. Each charge's lowest state was then solved again, in every functional, with a free spin and a search for lower electronic states. A charge counts only if it stays at the defect. Its periodic images are removed by this study's own solution of Komsa and Pasquarello's model, with a Gaussian charge and a fitted dipole between layers of calculated permittivity, lined up at the far atoms. As a check, HSE06 relaxed each state again in a cell of twice the area, without that search. A layer's band edges are calculated apart, in the same functional on a k-mesh, and lined up by the potential at its inner atoms. They are the bulk material's, and lack a thin layer's confinement, though a monolayer's are those of the lone sheet. A crystal's have r²SCAN's shift from spin–orbit coupling, which nothing else has, and a glass's lie in the tails of its bands. No energy has vibrations or temperature.", "known_errors": "Against 10 measured levels of dangling bonds at Si and SiC under SiO₂, HSE06 was 0.58 eV off on average (28% of the gap). That failed our check, as it did no better between like cases than predicting no change. On Si its +1/0 levels were on average 0.31 eV too low (28%), and its 0/−1 levels 0.13 eV too high (12%). On SiC those of a C adatom over a second-layer C, which may not be the measured centre, were 2.01 eV too high (62%). Against 46 measured levels of main-group defects in bulk crystals, placed in the middle of such stacks' channels, HSE06 gave a value for 43, and was 0.13 eV off on average (7% of the gap). That missed our marks, but beat predicting no change between like cases. Against 24 measured levels of transition metals placed likewise, HSE06 was 0.18 eV off on average (13% of the gap). That passed our check. Against 9 measured levels in insulators, which are less surely assigned, HSE06 gave a value for 7, and was 0.54 eV off on average (8% of the insulator's calculated gap), mostly too low. That missed our marks, but beat predicting no change between like cases. Against 36 measured valence offsets at insulators, HSE06 was 0.73 eV off on average (36% of their size), mostly too low. That missed our marks, but beat predicting no change between like cases. HSE06's isotropic hyperfine couplings were a median of 22% from 9 measured ones. That missed our marks, but beat predicting no change between like cases. This stack's HSE06 barrier for holes from MoS₂ into amorphous Al₂O₃, as a mean over its interfaces, is 2.48 eV (75%) under one laboratory's measurement, which was probably on sapphire. A 4×4 k-mesh moved r²SCAN's formation energies of seven defects by up to 0.03 eV (about 1%) in a stack on Si that is 12 Å wide, and a Si vacancy's by 0.18 eV (about 5%) in one of 11 Å. The search for forms had one round unless the method says two, and it can miss a lower one, above all in a glass. After one round, a harder search put some charge over 0.1 eV lower in r²SCAN in 18 of 70 random defects, by 0.55 eV on average (19% of those formation energies) and up to 1.3. After two, a third round did so in 8 of 50 others, by 0.47 eV on average (23% of those formation energies) and up to 1.0. A state with fewer than two unpaired electrons had our DFT code's light search for lower electronic states, and its standard one lowered none of 180 such states. In 139 defects, VASP's r²SCAN levels on the same structures differed by 0.02 eV on average (0.8% of the first layer's HSE06 gap).", "notes": ["In HSE06 these atoms have left their sites in the clean stack, by up to 1.6 Å: in charge +3 and +2, O173. The energies and levels of such a charge include that rearrangement.", "In HSE06's charge −1 the whole sheet has slid along the film, as only so small a cell allows. That is in its energy.", "A cell of twice the area moves HSE06's energy of charge +3 by -0.28 eV and +2 by -0.22 eV, so the values aren't converged to better than that.", "In a cell of twice the area, charge +2 relaxed to other bonds, which is part of its change there.", "In HSE06's charge −1 the atoms that have moved or rebonded reach nearly or right across the cell, so that form may need its own periodic images. A cell of twice the area gave no check of it.", "The defect may have further levels in its own layer's wider gap, since a charge whose orbital lies in the bands of monolayer MoS₂ can't be kept on it here.", "A level within about 1 eV of an edge of amorphous Al₂O₃ may be that of a carrier which the glass traps by itself, beside the defect.", "HSE06's charge −1 has opposed spins, and is a broken-symmetry state.", "In charge −1 it lies 1.2 Å into the amorphous Al₂O₃ from interface 1, monolayer MoS₂ under amorphous Al₂O₃.", "At a level outside the gap of monolayer MoS₂, one of the two charges would in time give its carrier to those bands. It stays at the defect here, since this thin cell's gap is wider or its own atoms hold it.", "In the cell of twice the area, the stack rearranged far from the defect in charge +1, so that gives no check."], "conventions": "Edges, levels and orbitals count from each functional's own valence edge of monolayer MoS₂, where that layer comes nearest to the defect. A formation energy has the Fermi level there, and exchanges atoms with bcc Mo and fcc Al. A solid element has its r²SCAN structure, a dense k-mesh, and no spin unless it's Cr, Mn, Fe, Co or Ni. A hybrid's energy for a metal is a doubtful zero, as the program often warned there of an unstable state, and its search lowered Co and Ni by 0.1 to 0.3 eV an atom. Atoms keep their numbers in the clean stack. The near atoms' places count from the defect's centre, with z across the layers. Each is at its periodic image nearest that, so a bond may cross the cell's edge. An IAO charge is an atom's charge in our DFT code's intrinsic atomic orbitals. A distortion leaves out any shift of the whole sheet against the film.", "the_site_in_the_clean_stack_in_HSE06": {"atoms": [{"atom": "Al91", "bonds_angstrom": ["O 1.746", "O 1.757", "O 1.791", "O 1.817"], "bond_angles_degrees": [103.2, 104.4, 106.5, 110.4, 112.7, 118.3], "iao_charge": 1.36}]}, "band_edges_eV": {"HSE06": {"monolayer MoS₂": {"valence": 0.0, "conduction": 2.12}, "amorphous Al₂O₃": {"valence": -0.64, "conduction": 4.8}}, "HISS": {"monolayer MoS₂": {"valence": 0.0, "conduction": 2.14}, "amorphous Al₂O₃": {"valence": -1.16, "conduction": 5.35}}, "TASK": {"monolayer MoS₂": {"valence": 0.0, "conduction": 1.76}, "amorphous Al₂O₃": {"valence": -0.13, "conduction": 5.99}}, "r²SCAN": {"monolayer MoS₂": {"valence": 0.0, "conduction": 1.73}, "amorphous Al₂O₃": {"valence": -0.13, "conduction": 4.17}}}, "lowest held charges as the Fermi level rises through the gap of monolayer MoS₂": {"HSE06": ["+3", "+2", "+1"], "HISS": ["+3", "+2", "+1"], "TASK": ["+3", "+2", "+1"], "r²SCAN": ["+3", "+2", "+1"]}, "charge_transition_levels": [{"charges": "+3/+2", "eV": {"HSE06": 0.52, "HISS": 0.35, "TASK": 0.57, "r²SCAN": 0.39}, "against monolayer MoS₂": {"in the gap": ["HSE06", "HISS", "TASK", "r²SCAN"]}, "in_HSE06": {"both_charges_can_be_the_lowest": true, "mass_weighted_distortion_angstrom_root_u": 3.9, "note": "The two charges differ in their bonds, so the distortion and any relaxation energy include that rebonding, which may have a barrier.", "from the edges of monolayer MoS₂, eV": {"over_valence": 0.52, "under_conduction": 1.6}, "from the edges of amorphous Al₂O₃, eV": {"over_valence": 1.16, "under_conduction": 4.27}, "at the fixed atoms of charge +3": {"vertical_level_eV": 1.87, "relaxation_energy_eV": 1.35}, "eV in a cell of twice the area": 0.59}}, {"charges": "+2/+1", "eV": {"HSE06": 1.0, "HISS": 0.9, "TASK": 1.11, "r²SCAN": 0.96}, "against monolayer MoS₂": {"in the gap": ["HSE06", "HISS", "TASK", "r²SCAN"]}, "in_HSE06": {"both_charges_can_be_the_lowest": true, "note": "The two charges differ in their bonds, so the distortion and any relaxation energy include that rebonding, which may have a barrier.", "from the edges of monolayer MoS₂, eV": {"over_valence": 1.0, "under_conduction": 1.12}, "from the edges of amorphous Al₂O₃, eV": {"over_valence": 1.64, "under_conduction": 3.8}, "at the fixed atoms of charge +2": {"vertical_level_eV": 2.34, "relaxation_energy_eV": 1.35}, "at the fixed atoms of charge +1": {"vertical_level_eV": -0.11, "relaxation_energy_eV": 1.11}}}, {"charges": "+1/0", "eV": {"HSE06": 2.5, "HISS": 2.46, "TASK": 2.14, "r²SCAN": 2.16}, "against monolayer MoS₂": {"over the conduction edge": ["HSE06", "HISS", "TASK", "r²SCAN"]}, "in_HSE06": {"both_charges_can_be_the_lowest": true, "note": "The two charges differ in their bonds, so the distortion and any relaxation energy include that rebonding, which may have a barrier.", "from the edges of monolayer MoS₂, eV": {"over_valence": 2.5, "under_conduction": -0.38}, "from the edges of amorphous Al₂O₃, eV": {"over_valence": 3.14, "under_conduction": 2.3}, "at the fixed atoms of charge 0": {"vertical_level_eV": 0.78, "relaxation_energy_eV": 1.72}}}, {"charges": "0/−1", "eV": {"HSE06": 2.95, "TASK": 3.19, "r²SCAN": 2.35}, "against monolayer MoS₂": {"over the conduction edge": ["HSE06", "TASK", "r²SCAN"]}, "in_HSE06": {"both_charges_can_be_the_lowest": true, "note": "The two charges differ in their bonds, so the distortion and any relaxation energy include that rebonding, which may have a barrier.", "from the edges of monolayer MoS₂, eV": {"over_valence": 2.95, "under_conduction": -0.83}, "from the edges of amorphous Al₂O₃, eV": {"over_valence": 3.59, "under_conduction": 1.84}, "at the fixed atoms of charge −1": {"vertical_level_eV": 1.92, "relaxation_energy_eV": 1.04}}}], "U = E(q+1) + E(q−1) − 2E(q), in eV, by q": {"+2": {"HSE06": 0.48, "HISS": 0.55, "TASK": 0.54, "r²SCAN": 0.57}, "+1": {"HSE06": 1.5, "HISS": 1.56, "TASK": 1.03, "r²SCAN": 1.19}, "0": {"HSE06": 0.45, "TASK": 1.06, "r²SCAN": 0.2}}, "charge_states": [{"charge": "+3", "formation_energy_eV": {"HSE06": 1.68, "HISS": 1.44, "r²SCAN": 2.31}, "in_HSE06": {"net_spin_moment_mu_B": 0, "atoms": [{"atom": "Mo211", "bonds_angstrom": {"O131": 1.736, "O167": 1.776, "O109": 1.838, "O202": 2.034, "O173": 2.097, "O177": 2.14}, "iao_charge": 1.97}, {"atom": "Al67", "bonds_angstrom": {"O128": 1.743, "O175": 1.768, "O171": 1.774, "O198": 1.832}, "bond_angles_degrees": [99.6, 100.7, 106.0, 108.7, 114.9, 123.6], "iao_charge": 1.38, "iao_charge_in_the_clean_stack": 1.35}, {"atom": "O113", "bonds_angstrom": {"Al72": 1.797, "Al104": 1.803, "Al58": 1.827}, "bond_angles_degrees": [107.8, 120.0, 130.5], "iao_charge": -0.9, "iao_charge_in_the_clean_stack": -0.87}, {"atom": "Al73", "bonds_angstrom": {"O139": 1.747, "O120": 1.867, "O144": 1.913, "O190": 1.938, "O111": 2.062}, "iao_charge": 1.33, "iao_charge_in_the_clean_stack": 1.29}, {"atom": "O177", "bonds_angstrom": {"Al70": 1.774, "Al65": 1.822, "Mo211": 2.14}, "bond_angles_degrees": [90.3, 97.3, 156.6], "iao_charge": -0.88, "iao_charge_in_the_clean_stack": -0.91}, {"atom": "Al74", "bonds_angstrom": {"O143": 1.845, "O180": 1.861, "O200": 1.867, "O142": 1.881, "O130": 1.951}, "iao_charge": 1.33, "iao_charge_in_the_clean_stack": 1.3}, {"atom": "O174", "bonds_angstrom": {"Al72": 1.834, "Al101": 1.855, "Al61": 1.889}, "bond_angles_degrees": [98.5, 100.5, 119.1], "iao_charge": -0.88, "iao_charge_in_the_clean_stack": -0.88}, {"atom": "Al77", "bonds_angstrom": {"O178": 1.742, "O198": 1.749, "O125": 1.759, "O173": 1.808}, "bond_angles_degrees": [92.2, 100.0, 103.5, 105.9, 127.6, 130.9], "iao_charge": 1.32, "iao_charge_in_the_clean_stack": 1.31}], "new_bonds_angstrom": {"Al58–O141": 2.04, "Al65–O111": 1.98, "Al65–O159": 2.06, "O109–Mo211": 1.84, "O131–Mo211": 1.74, "O167–Mo211": 1.78, "O173–Mo211": 2.1, "O177–Mo211": 2.14, "O202–Mo211": 2.03}, "broken_bonds_angstrom": {"Al67–O113": 2.81, "Al73–O177": 2.41, "Al74–O174": 2.46, "Al77–O131": 2.88, "Al88–O167": 2.86, "Al99–O137": 2.47, "Al100–O112": 2.67, "Al101–O198": 3.0, "Al104–O173": 3.86, "Al107–O128": 2.91}, "largest_move_of_a_host_atom_angstrom": {"within 5 Å": 1.57, "beyond": 0.67}, "localised_orbitals": [{"eV": 1.35, "spin": "both", "filling": 0.0, "share_on_the_near_atoms": 0.96, "largest_shares": {"Mo211": 0.57, "O167": 0.15, "O109": 0.09}}, {"eV": 1.54, "spin": "both", "filling": 0.0, "share_on_the_near_atoms": 0.97, "largest_shares": {"Mo211": 0.56, "O131": 0.13, "O109": 0.09}}, {"eV": 1.84, "spin": "both", "filling": 0.0, "share_on_the_near_atoms": 0.97, "largest_shares": {"Mo211": 0.56, "O131": 0.17}}], "included_correction_for_periodic_images_eV": 0.88, "near_atoms_angstrom": {"Mo211": [-0.17, 0.26, 0.9], "O109": [-0.26, -1.39, 0.1], "O167": [-0.95, 1.4, -0.21], "O202": [1.62, 0.88, 0.16], "O131": [-1.41, 0.3, 2.12], "O173": [0.91, -0.74, 2.39], "O177": [0.4, 1.92, 2.12], "Al51": [1.2, -2.77, 0.09], "Al70": [1.46, 2.51, 0.83], "Al85": [3.06, -0.24, 0.16], "O158": [2.52, -1.78, -0.31], "Al102": [-2.22, -2.3, 0.21], "O124": [-3.19, -0.89, -0.24], "Al77": [-0.1, -2.22, 2.62], "Al52": [-1.58, 3.12, 0.03], "O178": [-1.62, -2.6, 1.85], "O125": [1.1, -3.24, 1.84], "Al65": [-1.06, 1.92, 3.21], "O144": [2.68, 3.06, 1.93], "O175": [-0.25, 0.96, 4.66], "O198": [-0.53, -2.04, 4.31], "Al73": [1.5, 3.71, 3.3], "O111": [-0.47, 3.69, 3.88], "Al67": [-0.86, -0.56, 5.33], "O190": [0.68, 5.08, 2.19], "O139": [1.91, 2.8, 4.73], "O128": [-2.6, -0.47, 5.21], "Al101": [-3.5, -1.91, 4.73], "Al104": [1.81, -2.71, 5.58], "Al72": [-0.91, -3.69, 5.23], "O120": [2.89, 4.92, 3.59], "O174": [-2.68, -3.36, 5.56], "O113": [0.22, -2.92, 6.4], "O171": [-0.67, -0.52, 7.09], "Al61": [-3.48, -4.74, 4.56], "O130": [-4.88, -1.95, 5.96], "Al58": [-0.12, -2.06, 7.98], "O200": [-4.99, -4.66, 5.64], "Al74": [-4.61, -3.53, 7.08], "O143": [-3.8, -2.25, 8.14], "O180": [-3.86, -5.07, 7.81], "O142": [6.34, -3.48, 7.79]}}, "change of HSE06's formation energy in a cell of twice the area, eV": -0.28, "higher_forms_without_the_electronic_search": {"r²SCAN": [{"eV_higher": 0.41, "net_spin_moment_mu_B": 0, "new_bonds_angstrom": {"Al51–O126": 1.99, "Al58–O141": 2.03, "Al65–O111": 1.89, "Al65–O159": 2.1, "O109–Mo211": 1.73, "O131–Mo211": 1.73, "O158–Mo211": 2.28, "O167–Mo211": 1.79, "O202–Mo211": 1.99}, "broken_bonds_angstrom": {"Al51–O109": 3.03, "Al65–O131": 3.18, "Al88–O167": 2.89, "Al107–O128": 2.46}}]}}, {"charge": "+2", "formation_energy_eV": {"HSE06": 2.2, "HISS": 1.79, "r²SCAN": 2.7}, "in_HSE06": {"net_spin_moment_mu_B": 1, "atoms": [{"atom": "Mo211", "bonds_angstrom": {"O131": 1.738, "O109": 1.923, "O167": 1.934, "O202": 2.051, "O173": 2.093, "O177": 2.3}, "iao_charge": 1.83}, {"atom": "Al67", "bonds_angstrom": {"O128": 1.744, "O175": 1.759, "O171": 1.78, "O198": 1.83}, "bond_angles_degrees": [99.0, 100.7, 106.5, 107.6, 117.5, 122.2], "iao_charge": 1.38, "iao_charge_in_the_clean_stack": 1.35}, {"atom": "O113", "bonds_angstrom": {"Al72": 1.803, "Al104": 1.807, "Al58": 1.822}, "bond_angles_degrees": [108.2, 120.3, 129.4], "iao_charge": -0.91, "iao_charge_in_the_clean_stack": -0.87}, {"atom": "Al74", "bonds_angstrom": {"O143": 1.849, "O180": 1.863, "O200": 1.866, "O142": 1.891, "O130": 1.942}, "iao_charge": 1.32, "iao_charge_in_the_clean_stack": 1.3}, {"atom": "O174", "bonds_angstrom": {"Al72": 1.84, "Al101": 1.861, "Al61": 1.901}, "bond_angles_degrees": [98.1, 99.6, 117.9], "iao_charge": -0.88, "iao_charge_in_the_clean_stack": -0.88}, {"atom": "Al77", "bonds_angstrom": {"O178": 1.743, "O125": 1.758, "O198": 1.76, "O173": 1.796}, "bond_angles_degrees": [92.5, 98.9, 102.2, 105.7, 128.4, 133.1], "iao_charge": 1.32, "iao_charge_in_the_clean_stack": 1.31}, {"atom": "O131", "bonds_angstrom": {"Mo211": 1.738, "Al65": 1.895}, "bond_angles_degrees": [109.7], "iao_charge": -0.54, "iao_charge_in_the_clean_stack": -0.9}, {"atom": "Al99", "bonds_angstrom": {"O154": 1.741, "O129": 1.766, "O122": 1.775, "O184": 1.81}, "bond_angles_degrees": [99.5, 99.6, 104.8, 115.5, 116.1, 117.3], "iao_charge": 1.36, "iao_charge_in_the_clean_stack": 1.33}], "new_bonds_angstrom": {"Al58–O141": 2.07, "Al60–O147": 2.25, "Al65–O111": 1.97, "Al65–O159": 2.09, "O109–Mo211": 1.92, "O131–Mo211": 1.74, "O167–Mo211": 1.93, "O173–Mo211": 2.09, "O177–Mo211": 2.3, "O202–Mo211": 2.05}, "broken_bonds_angstrom": {"Al67–O113": 2.84, "Al74–O174": 2.4, "Al77–O131": 2.9, "Al99–O137": 2.49, "Al100–O112": 2.64, "Al101–O198": 2.97, "Al104–O173": 3.78, "Al107–O128": 2.87}, "largest_move_of_a_host_atom_angstrom": {"within 5 Å": 1.51, "beyond": 0.68}, "hirshfeld_spins": {"Mo211": 0.79}, "hyperfine_couplings_MHz": [{"atom": "Mo211", "isotope": "Mo-95", "isotropic": 116.6, "principal_values": [77.7, 85.9, 186.2]}, {"atom": "O109", "isotope": "O-17", "isotropic": -2.5, "principal_values": [-25.0, 8.5, 8.9]}, {"atom": "O167", "isotope": "O-17", "isotropic": -0.1, "principal_values": [-23.4, 10.6, 12.6]}, {"atom": "O131", "isotope": "O-17", "isotropic": 3.2, "principal_values": [-2.1, 2.6, 9.1]}], "localised_orbitals": [{"eV": -0.52, "spin": "up", "filling": 1.0, "share_on_the_near_atoms": 0.93, "largest_shares": {"Mo211": 0.54, "O167": 0.11, "O109": 0.1}}, {"eV": 2.21, "spin": "up", "filling": 0.0, "share_on_the_near_atoms": 0.42, "largest_shares": {"Mo211": 0.26, "O131": 0.06}}, {"eV": 2.22, "spin": "up", "filling": 0.0, "share_on_the_near_atoms": 0.54, "largest_shares": {"Mo211": 0.33, "O131": 0.08}}, {"eV": 2.58, "spin": "down", "filling": 0.0, "share_on_the_near_atoms": 0.49, "largest_shares": {"Mo211": 0.31, "O131": 0.07}}], "included_correction_for_periodic_images_eV": 0.31, "near_atoms_angstrom": {"Mo211": [-0.22, 0.2, 1.0], "O109": [-0.33, -1.48, 0.07], "O202": [1.53, 0.85, 0.15], "O167": [-1.4, 1.27, -0.1], "O131": [-1.37, 0.32, 2.3], "O173": [0.92, -0.82, 2.43], "Al70": [1.42, 2.48, 0.8], "Al51": [1.11, -2.76, 0.08], "Al85": [3.01, -0.25, 0.15], "O177": [0.41, 2.06, 2.2], "O158": [2.46, -1.79, -0.31], "Al102": [-2.14, -2.3, 0.19], "O124": [-3.15, -0.93, -0.23], "Al77": [-0.12, -2.27, 2.63], "Al52": [-1.68, 3.06, 0.03], "O178": [-1.66, -2.62, 1.89], "O125": [1.05, -3.31, 1.82], "Al65": [-1.08, 1.94, 3.25], "O175": [-0.26, 0.98, 4.7], "O198": [-0.56, -2.06, 4.32], "Al67": [-0.87, -0.55, 5.32], "O154": [-5.44, -1.37, 1.47], "O128": [-2.61, -0.47, 5.24], "O184": [-3.84, -3.03, 3.39], "Al101": [-3.5, -1.91, 4.73], "Al104": [1.81, -2.73, 5.56], "Al72": [-0.93, -3.69, 5.24], "Al99": [-5.33, -2.85, 2.38], "O113": [0.23, -2.94, 6.4], "O174": [-2.71, -3.36, 5.59], "O171": [-0.68, -0.53, 7.09], "Al61": [-3.5, -4.74, 4.55], "O129": [-5.94, -4.3, 1.58], "O122": [6.15, -2.69, 3.66], "O130": [-4.9, -1.95, 5.96], "Al58": [-0.11, -2.06, 7.97], "O200": [-5.0, -4.66, 5.64], "Al74": [-4.6, -3.52, 7.06], "O143": [-3.8, -2.24, 8.13], "O180": [-3.87, -5.06, 7.82], "O142": [-6.34, -3.48, 7.79]}}, "change of HSE06's formation energy in a cell of twice the area, eV": -0.22, "higher_forms_without_the_electronic_search": {"HSE06": [{"eV_higher": 0.08, "net_spin_moment_mu_B": 1, "new_bonds_angstrom": {"Al58–O141": 2.07, "Al65–O111": 1.88, "Al65–O159": 2.07, "O109–Mo211": 1.86, "O131–Mo211": 1.77, "O158–Mo211": 2.2, "O167–Mo211": 1.82, "O202–Mo211": 2.01}, "broken_bonds_angstrom": {"Al65–O131": 3.06, "Al88–O167": 2.82}}], "r²SCAN": [{"eV_higher": 0.16, "net_spin_moment_mu_B": 1, "new_bonds_angstrom": {"Al58–O141": 2.07, "Al65–O111": 1.89, "Al65–O159": 2.09, "O109–Mo211": 1.87, "O131–Mo211": 1.79, "O158–Mo211": 2.23, "O167–Mo211": 1.83, "O202–Mo211": 2.02}, "broken_bonds_angstrom": {"Al65–O131": 3.06, "Al88–O167": 2.78, "Al99–O137": 2.43}}, {"eV_higher": 0.25, "net_spin_moment_mu_B": 1, "new_bonds_angstrom": {"Al49–O129": 2.03, "Al58–O141": 2.03, "Al65–O111": 1.92, "Al67–O173": 2.19, "Al99–O135": 2.07, "O109–Mo211": 1.97, "O131–Mo211": 1.82, "O167–Mo211": 1.8, "O177–Mo211": 2.07, "O202–Mo211": 1.95}, "broken_bonds_angstrom": {"Al52–O163": 3.34, "Al65–O131": 2.3, "Al73–O177": 2.67, "Al78–O139": 2.8, "Al80–O190": 2.6, "Al88–O167": 2.67, "Al107–O128": 2.47}}, {"eV_higher": 0.35, "net_spin_moment_mu_B": 1, "new_bonds_angstrom": {"Al49–O129": 2.05, "Al51–O126": 2.01, "Al58–O141": 2.04, "Al65–O111": 1.9, "Al65–O159": 2.09, "Al67–O173": 2.27, "Al99–O135": 2.02, "O109–Mo211": 1.75, "O131–Mo211": 1.82, "O158–Mo211": 2.44, "O167–Mo211": 1.84, "O202–Mo211": 2.03}, "broken_bonds_angstrom": {"Al51–O109": 3.0, "Al65–O131": 3.24, "Al88–O167": 2.85, "Al107–O128": 2.44, "Al108–O135": 2.51}}, {"eV_higher": 0.57, "net_spin_moment_mu_B": 1, "new_bonds_angstrom": {"Al58–O141": 2.09, "O109–Mo211": 1.84, "O131–Mo211": 1.91, "O158–Mo211": 2.24, "O167–Mo211": 1.79, "O202–Mo211": 1.99}, "broken_bonds_angstrom": {"Al88–O167": 2.83}}]}}, {"charge": "+1", "formation_energy_eV": {"HSE06": 3.2, "HISS": 2.69, "r²SCAN": 3.66}, "in_HSE06": {"net_spin_moment_mu_B": 2, "atoms": [{"atom": "Mo211", "bonds_angstrom": {"O131": 1.859, "O167": 1.91, "O202": 1.969, "O109": 2.063, "O177": 2.103}, "iao_charge": 1.65}, {"atom": "Al52", "bonds_angstrom": {"O159": 1.756, "O127": 1.761, "O193": 1.778, "O167": 1.798}, "bond_angles_degrees": [85.3, 100.2, 109.3, 110.1, 110.4, 135.2], "iao_charge": 1.36, "iao_charge_in_the_clean_stack": 1.33}, {"atom": "O163", "bonds_angstrom": {"Al70": 1.697, "Al97": 1.722}, "bond_angles_degrees": [112.7], "iao_charge": -0.96, "iao_charge_in_the_clean_stack": -0.89}, {"atom": "Al73", "bonds_angstrom": {"O139": 1.715, "O120": 1.845, "O190": 1.855, "O144": 1.891, "O111": 2.132}, "iao_charge": 1.31, "iao_charge_in_the_clean_stack": 1.29}, {"atom": "O177", "bonds_angstrom": {"Al70": 1.817, "Al65": 1.856, "Mo211": 2.103}, "bond_angles_degrees": [89.5, 100.4, 158.0], "iao_charge": -0.88, "iao_charge_in_the_clean_stack": -0.91}, {"atom": "Al78", "bonds_angstrom": {"O189": 1.804, "O194": 1.826, "O172": 1.839, "O145": 1.878}, "bond_angles_degrees": [86.1, 87.0, 97.7, 104.9, 122.1, 139.5], "iao_charge": 1.38, "iao_charge_in_the_clean_stack": 1.35}, {"atom": "O139", "bonds_angstrom": {"Al94": 1.682, "Al73": 1.715}, "bond_angles_degrees": [134.3], "iao_charge": -0.94, "iao_charge_in_the_clean_stack": -0.89}, {"atom": "Al80", "bonds_angstrom": {"O155": 1.792, "O125": 1.826, "O149": 1.83, "O126": 1.844}, "bond_angles_degrees": [80.5, 98.6, 103.1, 109.4, 110.8, 151.0], "iao_charge": 1.33, "iao_charge_in_the_clean_stack": 1.3}], "new_bonds_angstrom": {"Al49–O129": 2.0, "Al58–O141": 2.06, "Al65–O111": 2.05, "Al67–O173": 2.21, "Al99–O135": 2.06, "O109–Mo211": 2.06, "O131–Mo211": 1.86, "O167–Mo211": 1.91, "O177–Mo211": 2.1, "O202–Mo211": 1.97}, "broken_bonds_angstrom": {"Al52–O163": 3.5, "Al73–O177": 2.6, "Al78–O139": 2.82, "Al80–O190": 2.6, "Al108–O135": 2.52}, "largest_move_of_a_host_atom_angstrom": {"within 5 Å": 0.94, "beyond": 0.63}, "hirshfeld_spins": {"Mo211": 1.59}, "hyperfine_couplings_MHz": [{"atom": "Mo211", "isotope": "Mo-95", "isotropic": 97.9, "principal_values": [67.7, 109.1, 116.8]}, {"atom": "O167", "isotope": "O-17", "isotropic": 2.1, "principal_values": [-6.7, 4.6, 8.4]}, {"atom": "O109", "isotope": "O-17", "isotropic": -1.2, "principal_values": [-7.6, -3.2, 7.2]}, {"atom": "O131", "isotope": "O-17", "isotropic": 2.4, "principal_values": [-6.6, 6.3, 7.6]}], "localised_orbitals": [{"eV": -0.16, "spin": "up", "filling": 1.0, "share_on_the_near_atoms": 0.96, "largest_shares": {"Mo211": 0.61, "O109": 0.1}}, {"eV": 0.11, "spin": "up", "filling": 1.0, "share_on_the_near_atoms": 0.96, "largest_shares": {"Mo211": 0.6, "O167": 0.1}}], "included_correction_for_periodic_images_eV": 0.08, "near_atoms_angstrom": {"Mo211": [-0.41, 0.51, 0.51], "O109": [-0.5, -1.35, -0.37], "O202": [1.44, 0.97, 0.01], "O167": [-1.93, 1.33, -0.29], "O131": [-0.76, -0.04, 2.25], "Al51": [0.86, -2.54, -0.02], "O177": [-0.09, 2.22, 1.69], "Al85": [2.81, -0.23, 0.22], "O158": [2.31, -1.71, -0.4], "Al102": [-2.1, -2.13, -0.07], "Al70": [1.32, 2.66, 0.63], "Al77": [-0.39, -1.78, 2.71], "O125": [0.95, -2.66, 1.81], "O178": [-1.67, -2.46, 1.62], "O124": [-3.39, -0.99, -0.39], "Al65": [-1.01, 1.75, 3.23], "Al52": [-2.42, 3.04, -0.01], "O163": [0.94, 3.89, -0.47], "O144": [2.43, 3.12, 1.87], "O159": [-2.51, 3.38, 1.71], "O127": [-4.0, 2.53, -0.62], "Al80": [2.03, -3.99, 2.44], "O193": [-2.22, 4.57, -0.9], "Al73": [1.25, 3.93, 3.11], "O111": [-0.79, 3.72, 3.72], "O139": [1.54, 2.82, 4.39], "O190": [0.35, 5.07, 1.97], "Al97": [0.96, 5.46, 0.24], "O126": [2.48, -4.92, 0.92], "O149": [3.79, -3.51, 2.31], "O155": [1.53, -3.95, 4.16], "Al94": [0.6, 2.17, 5.62], "O120": [2.71, 4.95, 3.58], "O194": [1.79, 1.97, 6.91], "Al78": [3.38, 2.78, 6.53], "O172": [2.74, 4.5, 6.34], "O145": [5.15, 2.32, 6.1], "O189": [4.01, 3.33, 8.13]}}, "higher_forms_without_the_electronic_search": {"r²SCAN": [{"eV_higher": 0.29, "net_spin_moment_mu_B": 2, "new_bonds_angstrom": {"Al58–O141": 2.14, "O109–Mo211": 1.89, "O131–Mo211": 1.98, "O158–Mo211": 2.38, "O167–Mo211": 1.93, "O202–Mo211": 2.01}}, {"eV_higher": 0.41, "net_spin_moment_mu_B": 2, "new_bonds_angstrom": {"Al58–O141": 2.09, "Al65–O111": 1.93, "Al65–O159": 2.09, "O109–Mo211": 1.92, "O131–Mo211": 1.83, "O158–Mo211": 2.28, "O167–Mo211": 2.04, "O202–Mo211": 2.04}, "broken_bonds_angstrom": {"Al65–O131": 2.89, "Al99–O137": 2.42}}, {"eV_higher": 0.46, "net_spin_moment_mu_B": 2, "new_bonds_angstrom": {"Al58–O141": 2.1, "Al60–O147": 2.26, "Al65–O111": 2.05, "Al65–O159": 2.17, "O109–Mo211": 2.06, "O131–Mo211": 1.85, "O167–Mo211": 1.99, "O173–Mo211": 2.15, "O177–Mo211": 2.28, "O202–Mo211": 2.13}, "broken_bonds_angstrom": {"Al67–O113": 2.82, "Al74–O174": 2.36, "Al77–O131": 2.65, "Al99–O137": 2.46, "Al100–O112": 2.6, "Al101–O198": 2.91, "Al104–O173": 3.77, "Al107–O128": 2.79}}, {"eV_higher": 0.67, "net_spin_moment_mu_B": 2, "new_bonds_angstrom": {"Al49–O129": 2.08, "Al51–O126": 1.99, "Al58–O141": 2.11, "Al99–O135": 2.03, "O109–Mo211": 1.77, "O131–Mo211": 2.02, "O167–Mo211": 1.92, "O202–Mo211": 2.04}, "broken_bonds_angstrom": {"Al51–O109": 2.96, "Al108–O135": 2.54}}, {"eV_higher": 0.82, "net_spin_moment_mu_B": 0, "new_bonds_angstrom": {"Al49–O129": 2.01, "Al58–O141": 2.07, "Al65–O111": 2.21, "Al67–O173": 2.27, "Al99–O135": 2.06, "O109–Mo211": 2.1, "O131–Mo211": 1.92, "O167–Mo211": 1.82, "O177–Mo211": 2.07, "O202–Mo211": 2.01}, "broken_bonds_angstrom": {"Al52–O163": 3.35, "Al73–O177": 2.48, "Al78–O139": 2.82, "Al80–O190": 2.44, "Al102–O137": 2.62, "Al108–O135": 2.54}}, {"eV_higher": 1.14, "net_spin_moment_mu_B": 0, "new_bonds_angstrom": {"O109–Mo211": 1.85, "O131–Mo211": 2.09, "O158–Mo211": 2.38, "O167–Mo211": 1.8, "O202–Mo211": 2.07}, "broken_bonds_angstrom": {"Al88–O167": 2.76}}, {"eV_higher": 1.17, "net_spin_moment_mu_B": 0, "new_bonds_angstrom": {"Al49–O129": 2.08, "Al51–O126": 1.98, "Al58–O141": 2.1, "Al99–O135": 2.03, "O109–Mo211": 1.73, "O131–Mo211": 2.0, "O158–Mo211": 2.52, "O167–Mo211": 2.04, "O202–Mo211": 2.0}, "broken_bonds_angstrom": {"Al51–O109": 3.14, "Al108–O135": 2.56}}, {"eV_higher": 1.83, "net_spin_moment_mu_B": 0, "new_bonds_angstrom": {"Al99–O135": 2.06, "O109–Mo211": 1.84, "O158–Mo211": 2.13, "O167–Mo211": 1.78, "O202–Mo211": 1.98}, "broken_bonds_angstrom": {"Al73–O190": 2.57, "Al88–O167": 3.0}}]}}, {"charge": "0", "formation_energy_eV": {"HSE06": 5.7, "HISS": 5.15, "r²SCAN": 5.82}, "in_HSE06": {"net_spin_moment_mu_B": 3, "atoms": [{"atom": "Mo211", "bonds_angstrom": {"O109": 1.994, "O167": 2.06, "O131": 2.075, "O202": 2.113, "O158": 2.224}, "iao_charge": 1.43}], "new_bonds_angstrom": {"O109–Mo211": 1.99, "O131–Mo211": 2.08, "O158–Mo211": 2.22, "O167–Mo211": 2.06, "O202–Mo211": 2.11}, "largest_move_of_a_host_atom_angstrom": {"within 5 Å": 0.68, "beyond": 0.26}, "hirshfeld_spins": {"Mo211": 2.43}, "hyperfine_couplings_MHz": [{"atom": "Mo211", "isotope": "Mo-95", "isotropic": 83.9, "principal_values": [78.7, 84.8, 88.2]}, {"atom": "O109", "isotope": "O-17", "isotropic": -5.7, "principal_values": [-10.7, -7.7, 1.4]}, {"atom": "O202", "isotope": "O-17", "isotropic": -4.1, "principal_values": [-7.1, -6.1, 1.0]}, {"atom": "O131", "isotope": "O-17", "isotropic": 1.4, "principal_values": [-3.6, 0.5, 7.1]}], "localised_orbitals": [{"eV": 0.9, "spin": "up", "filling": 1.0, "share_on_the_near_atoms": 0.97, "largest_shares": {"Mo211": 0.66, "O167": 0.1}}, {"eV": 1.02, "spin": "up", "filling": 1.0, "share_on_the_near_atoms": 0.98, "largest_shares": {"Mo211": 0.66}}, {"eV": 1.43, "spin": "up", "filling": 1.0, "share_on_the_near_atoms": 0.98, "largest_shares": {"Mo211": 0.65}}], "included_correction_for_periodic_images_eV": 0.0, "near_atoms_angstrom": {"Mo211": [0.0, 0.0, 0.0], "O109": [-0.71, -1.79, -0.51], "O167": [-1.61, 1.27, -0.15], "O131": [-0.53, -0.16, 2.0], "O202": [1.69, 1.27, -0.06], "O158": [1.78, -1.3, -0.29], "Al51": [0.73, -2.75, -0.04], "Al85": [2.87, -0.03, 0.19], "Al70": [1.25, 2.57, 0.96], "Al77": [-0.34, -1.85, 2.64], "Al102": [-2.31, -2.34, 0.06], "O177": [0.37, 2.28, 2.46], "Al65": [-0.86, 1.23, 3.12], "O124": [-3.32, -0.98, -0.37], "O178": [-1.73, -2.55, 1.73], "O125": [0.89, -2.96, 1.73], "Al52": [-1.8, 3.05, 0.04]}}, "change of HSE06's formation energy in a cell of twice the area, eV": -0.12, "higher_forms_without_the_electronic_search": {"r²SCAN": [{"eV_higher": 0.47, "net_spin_moment_mu_B": 1, "new_bonds_angstrom": {"S24–Mo211": 2.37, "Al49–O129": 2.14, "Al99–O135": 2.03, "O109–Mo211": 1.93, "O158–Mo211": 2.37, "O167–Mo211": 1.84, "O202–Mo211": 2.04}, "broken_bonds_angstrom": {"Al73–O190": 2.5, "Al88–O167": 2.9}}]}}, {"charge": "−1", "formation_energy_eV": {"HSE06": 8.65, "r²SCAN": 8.17}, "in_HSE06": {"net_spin_moment_mu_B": 0, "atoms": [{"atom": "Mo211", "bonds_angstrom": {"O167": 1.869, "O109": 1.924, "O202": 2.025, "S24": 2.291, "O158": 2.521}, "iao_charge": 1.36}, {"atom": "Mo38", "bonds_angstrom": {"S40": 2.376, "S25": 2.379, "S27": 2.382, "S39": 2.384, "S28": 2.391, "S24": 2.623}, "iao_charge": 0.37, "iao_charge_in_the_clean_stack": 0.41}, {"atom": "Mo23", "bonds_angstrom": {"S10": 2.371, "S14": 2.382, "S25": 2.384, "S13": 2.389, "S11": 2.395, "S24": 2.574}, "iao_charge": 0.37, "iao_charge_in_the_clean_stack": 0.41}, {"atom": "Mo35", "bonds_angstrom": {"S36": 2.369, "S21": 2.378, "S22": 2.388, "S25": 2.388, "S37": 2.397, "S24": 2.519}, "iao_charge": 0.37, "iao_charge_in_the_clean_stack": 0.41}, {"atom": "Al88", "bonds_angstrom": {"O140": 1.767, "O127": 1.773, "O124": 1.801, "O134": 1.82}, "bond_angles_degrees": [84.2, 96.9, 98.9, 106.8, 114.7, 147.2], "iao_charge": 1.35, "iao_charge_in_the_clean_stack": 1.33}, {"atom": "O167", "bonds_angstrom": {"Al52": 1.789, "Mo211": 1.869}, "bond_angles_degrees": [155.5], "iao_charge": -0.78, "iao_charge_in_the_clean_stack": -0.9}], "new_bonds_angstrom": {"S24–Mo211": 2.29, "Al49–O129": 2.13, "Al99–O135": 2.02, "O109–Mo211": 1.92, "O158–Mo211": 2.52, "O167–Mo211": 1.87, "O202–Mo211": 2.02}, "broken_bonds_angstrom": {"Al88–O167": 2.77}, "largest_move_of_a_host_atom_angstrom": {"within 5 Å": 1.23, "beyond": 1.13}, "hirshfeld_spins": {"Mo211": -1.07, "Mo38": 0.49, "Mo23": 0.43, "Mo35": 0.33}, "localised_orbitals": [{"eV": 0.79, "spin": "down", "filling": 1.0, "share_on_the_near_atoms": 0.83, "largest_shares": {"Mo211": 0.54, "O167": 0.09}}, {"eV": 1.15, "spin": "down", "filling": 1.0, "share_on_the_near_atoms": 0.84, "largest_shares": {"Mo211": 0.51, "O167": 0.13}}, {"eV": 1.85, "spin": "up", "filling": 1.0, "share_on_the_near_atoms": 0.39, "largest_shares": {"Mo23": 0.2, "Mo211": 0.18, "Mo38": 0.14, "S24": 0.11}}, {"eV": 2.0, "spin": "up", "filling": 1.0, "share_on_the_near_atoms": 0.33, "largest_shares": {"Mo38": 0.18, "Mo35": 0.17, "Mo211": 0.13, "S24": 0.11}}], "included_correction_for_periodic_images_eV": -0.02, "near_atoms_angstrom": {"Mo211": [-0.13, 0.3, -1.12], "O109": [-0.75, -1.45, -0.62], "O202": [1.37, 1.27, -0.15], "O167": [-1.39, 1.59, -0.63], "O131": [-0.89, 0.04, 2.07], "O158": [1.79, -1.26, -0.63], "Al51": [0.67, -2.5, -0.1], "Al85": [2.64, 0.04, 0.12], "Al70": [0.94, 2.61, 0.89], "Al77": [-0.53, -1.57, 2.6], "Al102": [-2.34, -2.07, -0.03], "O125": [0.82, -2.62, 1.67], "O178": [-1.77, -2.4, 1.59], "S24": [-0.01, 0.47, -3.4], "O177": [0.1, 2.44, 2.42], "Al65": [-1.14, 1.39, 3.1], "O124": [-3.51, -0.83, -0.4], "Al52": [-1.95, 3.19, -0.07], "Al88": [-4.03, 0.88, -0.17], "S21": [1.55, -2.25, -3.66], "O127": [-3.73, 2.58, -0.54], "S10": [-1.64, -2.21, -3.68], "O140": [-4.38, 1.08, 1.55], "S36": [3.15, 0.54, -3.69], "S13": [-3.25, 0.55, -3.64], "S39": [1.56, 3.3, -3.64], "S27": [-1.64, 3.28, -3.66], "Mo35": [1.56, -0.41, -5.17], "Mo23": [-1.67, -0.37, -5.17], "O134": [-5.66, 0.26, -0.71], "Mo38": [-0.02, 2.4, -5.18], "S25": [-0.04, 0.54, -6.66], "S22": [1.53, -2.21, -6.74], "S11": [-1.61, -2.19, -6.73], "S37": [3.1, 0.54, -6.73], "S14": [-3.21, 0.56, -6.73], "S28": [-1.63, 3.27, -6.72], "S40": [1.54, 3.29, -6.73]}}, "higher_forms_without_the_electronic_search": {"r²SCAN": [{"eV_higher": 0.06, "net_spin_moment_mu_B": 0, "new_bonds_angstrom": {"S24–Mo211": 2.23, "Al49–O129": 2.12, "Al99–O135": 2.03, "O109–Mo211": 1.96, "O158–Mo211": 2.48, "O167–Mo211": 1.86, "O202–Mo211": 2.05}, "broken_bonds_angstrom": {"Al73–O190": 2.51, "Al88–O167": 2.86}}]}}], "to_add_to_HSE06's_formation_energies_eV": {"with Mo from monolayer MoS₂ that is in equilibrium with the element S": 2.9, "with Al from amorphous Al₂O₃ that is in equilibrium with the element O": -7.56}, "charges_tried_and_not_held": {"HISS": {"−1": "the charge or a change of bonds went elsewhere in the stack"}}, "agreement_of_the_functionals": {"formation_energies_of_one_sign": "5 of 5"}, "run_times": ["r²SCAN relaxation in our DFT code (210 atoms): 71 s on 16 vCPUs (AMD EPYC).", "search of the defect's forms with the learned potential PET-MAD, 2 runs (210 atoms): 182 to 222 s each on 16 vCPUs (Intel Xeon).", "r²SCAN single point with a search for lower states in our DFT code (210 atoms): 210 s on 16 vCPUs (AMD EPYC).", "r²SCAN rough single points on the proposed forms in our DFT code, 3 runs (210 atoms): 35 to 124 s each on 16 vCPUs (AMD EPYC 9755).", "r²SCAN relaxation in our DFT code, 43 runs (210 atoms): 13 to 32 s each on one H100.", "relaxations with a learned potential, and not DFT, 10 runs (210 atoms): 7 to 15 s each on one shared H100.", "r²SCAN single point with a search for lower states in our DFT code, 9 runs (210 atoms): 15 to 33 s each on one H100.", "HSE06 relaxation in our DFT code (210 atoms): 489 s on 16 vCPUs (AMD EPYC).", "HSE06 single point with a search for lower states in our DFT code (210 atoms): 40 s on one H200.", "HSE06 relaxation in our DFT code, 11 runs (210 to 420 atoms): 21 to 157 s each on one H100.", "HSE06 single point with a search for lower states in our DFT code, 10 runs (210 atoms): 39 to 199 s each on one H100.", "HISS single point with a search for lower states in our DFT code, 5 runs (210 atoms): 59 to 143 s each on one H100.", "HISS single point with a search for lower states in our DFT code (210 atoms): 93 s on one H200.", "TASK single point with a search for lower states in our DFT code, 5 runs (210 atoms): 17 to 30 s each on one H100.", "TASK single point with a search for lower states in our DFT code (210 atoms): 315 s on 16 vCPUs (AMD EPYC).", "HSE06 relaxation in our DFT code (420 atoms): 94 s on one H200."]}